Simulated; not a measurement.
{"formula": "CsSrYCl6", "space_group": "P312", "property": "Bader charges", "method": {"name": "r²SCAN+rVV10, with Bader's analysis of the density", "program": "our DFT code", "known_error": "In our tests on over 100 crystals, our DFT code's and VASP's mean charges of an element differed by 0.01 e in the median, and by about 0.3 e at most, in perchlorates, where our DFT code's match a calculation with all the electrons."}, "notes": ["A Bader charge is not an oxidation state: in a salt it's usually smaller, and in an alloy it also counts how the atoms share the space.", "Our own script averages the atoms' charges, and gives any maximum of the density on a bond between two like atoms of a non-metal or metalloid to those atoms.", "The remaining notes are on the crystal's structure and ground state.", "The gap of a halide in r²SCAN+rVV10 is typically 25 to 35% too narrow, by our tests."], "values": {"mean_charges_e": {"Cs": 0.9, "Sr": 1.63, "Y": 2.19, "Cl": -0.79}, "mean_basin_volumes_Å3": {"Cs": 40.0, "Sr": 19.0, "Y": 14.0, "Cl": 37.5}}, "structure": {"cell": {"a": 7.334, "c": 7.071}, "sites": [["Cs", "1a", 0, 0, 0], ["Sr", "1d", "1/3", "2/3", 0.5], ["Y", "1f", "2/3", "1/3", 0.5], ["Cl", "6l", 0.3924, 0.024, 0.7176]], "relaxed_in": "r²SCAN+rVV10", "starting_structure": "a calculated one from the Alexandria database"}, "ground_state": {"method": "r²SCAN+rVV10", "program": "our DFT code", "energy_above_hull_meV_per_atom": 62, "magnetic_order": "none"}, "notes_on_the_results": {"notes": ["The basins leave out 10% of the cell, where the density is under 0.001 electrons per bohr³."]}, "run_times": {"this_property": ["Our DFT code, r²SCAN+rVV10 single point with Bader charges (9 atoms, 150 k-points): 36 s on 4 vCPUs (Intel Xeon)."]}}